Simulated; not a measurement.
{"formula": "Ag2HgSnS4", "space_group": "I-42m", "property": "vacancy", "of": {"defect": "Ag vacancy", "charge": 0}, "method": {"name": "r²SCAN+rVV10 supercell, relaxed in a fixed cell", "program": "dft", "known_error": "In 25 pure metals the vacancy's energy was 0.3 eV from the measured one on average and up to 1.1 eV off, and five vacancies other than O's in compounds with a gap were 0.2 to 1.1 eV too low; no alloy or metallic compound was checked, and of magnetic compounds only two oxides, whose O vacancies were 0.3 and 0.9 eV too high."}, "notes": ["It is in a supercell of 64 atoms that repeats every 11.4 Å.", "In the compound the chemical potential of Ag is at most its element's, and wherever it is lower, the vacancy costs less by as much.", "This functional tends to spread holes that may really be localised, with a distortion and a deep level, and no starting structure was made to localise a single one.", "Only the neutral defect was calculated, though in a crystal with a gap a charged one may cost less.", "The values leave out spin–orbit coupling.", "The remaining notes are on the crystal's structure and ground state.", "r²SCAN+rVV10 puts Cu's and Ag's filled d levels too high, so such a compound's gap is typically 0.6 to 1.1 eV too narrow, and can close."], "caution": "Some of these results are doubtful; see the notes after them.", "values": {"formation_energy_with_its_atom_put_in_its_element_eV": 0.75, "the_same_with_no_atom_moved_eV": 1.12, "element_as": "fcc Ag (space group Fm-3m)", "change_of_net_moment_muB": null}, "structure": {"cell": {"a": 5.719, "c": 11.889}, "sites": [["Ag", "4d", 0, 0.5, 0.25], ["Hg", "2a", 0, 0, 0], ["Sn", "2b", 0, 0, 0.5], ["S", "8i", 0.2385, 0.2385, 0.3772]], "relaxed_in": "r²SCAN+rVV10", "starting_structure": "a calculated one from the Alexandria database"}, "ground_state": {"method": "r²SCAN+rVV10", "program": "dft", "energy_above_hull_meV_per_atom": 21, "magnetic_order": "none"}, "notes_on_the_results": {"notes": ["Relaxing moves the nearest atoms: 4 S by 0.23 Å inwards.", "It has no moment in this cell, where both spins share an odd number of electrons equally, though a lone vacancy would have at least one unpaired. The crystal's gap in r²SCAN+rVV10 is 0.27 eV, and the vacancy leaves 1.0 holes in the valence band or near it. Electrons or holes crowd the band of so small a cell, and an estimate of that, 0.14 eV, has been taken off the energy. Even so, the vacancy's energy can lie 0.5 eV from a lone one's.", "A learned potential (PET-OMat) gave DFT its first guess, and found no other low minimum by pushing the atoms around this vacancy."]}, "run_times": {"this_property": ["The learned potential PET-OMat, relaxations of a supercell with a vacancy (63 atoms, 1 defect position): 29 s on 16 vCPUs (Intel Xeon).", "r²SCAN+rVV10 relaxation in a fixed cell, 2 runs (9 k-points): 32 s (63 atoms, 4 steps) and 33 s (64 atoms, 5 steps) on 16 vCPUs (AMD EPYC).", "r²SCAN+rVV10 single point, 4 runs (63 atoms): from 18 s (9 k-points) to 43 s (9 k-points, spin-polarised) on 16 vCPUs (AMD EPYC), summing to 2.4 min.", "r²SCAN+rVV10 single point (8 atoms, 72 k-points): 9 s on 4 vCPUs (AMD EPYC).", "Together these used 64 vCPU-minutes.", "Its runs, timed or not, include those on the perfect crystal, but not any shared ones behind its element's energy."]}}